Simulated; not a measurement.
{"formula": "CaNi2GeP", "space_group": "I4mm", "property": "electric field gradients and quadrupole couplings", "method": {"name": "r²SCAN", "program": "our DFT code", "known_error": "In our tests on 74 crystals, 83 quadrupole couplings of various elements lay typically 10% from the measured ones, and within 25% four times in five, though small ones can be far off."}, "notes": ["The gradients are for atoms at rest. Vzz is the tensor's principal value of largest size. A coupling is the size of eQVzz/h, for the isotope's tabulated quadrupole moment Q (Stone, IAEA, INDC(NDS)-0833, 2021).", "The gradient at Ni is less sure than the known error says. In our repeats of gradients over 0.3 × 10²¹ V/m² that passed our other checks, our DFT code's and VASP's sizes differed by over a quarter at 17 of 48 sites of Ni and 12 of 44 of Ir, against 4% of all others."], "caution": "Some of these results are doubtful; see the notes after them.", "values": {"sites": {"Ca": {"Vzz_1e21_V_per_m2": -0.61, "asymmetry": 0.0, "Vzz_axis": "along c", "isotope": "43Ca", "quadrupole_coupling_size_MHz": 0.606, "highest_NQR_line_MHz": 0.13}, "Ni": {"Vzz_1e21_V_per_m2": -1.1, "asymmetry": 0.99, "isotope": "61Ni", "quadrupole_coupling_size_MHz": 4.32, "highest_NQR_line_MHz": 2.49}, "Ge": {"Vzz_1e21_V_per_m2": 8.53, "asymmetry": 0.0, "isotope": "73Ge", "quadrupole_coupling_size_MHz": 40.4, "highest_NQR_line_MHz": 6.74}, "P": {"Vzz_1e21_V_per_m2": 5.16, "asymmetry": 0.0}}}, "structure": {"cell": {"a": 3.965, "c": 9.684}, "sites": [["Ca", "2a", 0, 0, 0], ["Ni", "4b", 0, 0.5, 0.2408], ["Ge", "2a", 0, 0, 0.3714], ["P", "2a", 0, 0, 0.6308]], "relaxed_in": "r²SCAN", "starting_structure": "a calculated one, made by putting other elements into a structure from the Materials Project or the Crystallography Open Database and relaxing it with the learned potential PET-OMat"}, "ground_state": {"method": "r²SCAN", "program": "our DFT code", "energy_above_hull_meV_per_atom": 0, "magnetic_order": "none"}, "notes_on_the_results": {"notes": ["At Ni, Ge and P, a coarser mesh of k-points may change the gradient by up to a quarter, or by 0.04 × 10²¹ V/m² where it is small.", "Where the asymmetry is near 1, Vzz's sign and axis say little."]}, "run_times": {"this_property": ["Our DFT code, r²SCAN single point with electric field gradients, 2 runs (5 atoms): 34 s (3,087 k-points) and 52 s (5,400 k-points) on 4 vCPUs (AMD EPYC)."]}}